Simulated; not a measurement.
{"formula": "Tm(HCO2)3", "space_group": "R3m", "property": "elastic stiffness", "method": {"name": "r²SCAN, from the stresses under strains of about 1% with the atoms relaxed, at 0 K", "program": "our DFT code", "known_error": "In our tests of r²SCAN on semiconductors and insulators without moments, the bulk modulus was typically 6% from the measured one (167 crystals), and the shear modulus 4%, mostly too high (57)."}, "notes": ["The constants are the independent ones, in Voigt's notation, with x along a and y in the plane of a and b.", "The first three moduli are a polycrystal's, as Hill's means of Reuss's and Voigt's bounds, and they give the sound speeds and the Debye temperature. The hydrostatic bulk modulus is a single crystal's, in the limit of zero pressure. The minimum conductivity is Cahill's estimate of what vibrations alone would carry in the same solid fully disordered, at high temperature, and isn't the crystal's.", "Cahill's estimate counts every atom, as if the stiff vibrations within a molecule carried heat like the rest, so it may be far too high.", "An elastically stable crystal can still have unstable vibrations.", "With 4f held in the core, any softening from those electrons' order or their response to a strain is left out. In our tests on 19 such crystals of trivalent lanthanides, eight of them elements, the bulk modulus was typically 4% from the measured one.", "The remaining notes are on the crystal's structure and ground state.", "Tm is calculated as trivalent, with its 4f electrons held in the core, so their moment and levels are left out. Its PAW file is pslibrary's, regenerated with an added f projector that was set by agreement with VASP.", "Tm's empty 4f level may really lie below the conduction band, and narrow the gap.", "The gap in r²SCAN is usually too narrow, unless a real 4f level lies inside it."], "values": {"bulk_modulus_GPa": 98.6, "shear_modulus_GPa": 41.0, "young_modulus_GPa": 108, "poisson_ratio": 0.32, "elastically_stable": true, "elastic_constants_GPa": {"C11": 165, "C12": 88.7, "C13": 58.7, "C33": 151, "C44": 39.9, "C14": -7.5}, "density_g_per_cm3": 4.26, "hydrostatic_bulk_modulus_GPa": 97.9, "bulk_modulus_bounds_GPa": [97.9, 99.3], "shear_modulus_bounds_GPa": [40.0, 42.0], "universal_anisotropy_index": 0.27, "bulk_over_shear_modulus": 2.41, "young_moduli_along_x_y_z_GPa": [109, 109, 124], "linear_compressibilities_along_x_y_z_per_TPa": [2.93, 2.93, 4.35], "longitudinal_sound_speed_km_per_s": 6.0, "transverse_sound_speed_km_per_s": 3.1, "mean_sound_speed_km_per_s": 3.47, "debye_temperature_K": 495, "minimum_lattice_thermal_conductivity_W_per_m_K": 1.6}, "structure": {"cell": {"a": 10.248, "c": 3.908}, "sites": [["Tm", "3a", 0, 0, 0], ["H", "9b", 0.1613, 0.8387, 0.4809], ["C", "9b", 0.1794, 0.8206, 0.2134], ["O", "9b", 0.1302, 0.8698, 0.9833], ["O", "9b", 0.2497, 0.7503, 0.159]], "relaxed_in": "r²SCAN", "starting_structure": "a calculated one from the Materials Project"}, "ground_state": {"method": "r²SCAN", "program": "our DFT code", "energy_above_hull_meV_per_atom": 132, "magnetic_order_without_4f_moments": "none"}, "run_times": {"this_property": ["Our DFT code, r²SCAN relaxation in a fixed cell for the elastic constants, 4 runs (13 atoms, 200 k-points): from 15 s (6 steps) to 16 s (5 steps) on 16 vCPUs (AMD EPYC), summing to 61 s.", "Our DFT code, r²SCAN relaxation in a fixed cell for the elastic constants (13 atoms, 200 k-points, 2 steps): 19 s on 4 vCPUs (AMD EPYC).", "Together these used 18 vCPU-minutes."]}}